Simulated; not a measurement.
{"formula": "ZrZn2Al5", "space_group": "I4/mmm", "property": "Bader charges", "method": {"name": "r²SCAN, with Bader's analysis of the density", "program": "our DFT code", "known_error": "In our tests on over 100 crystals, our DFT code's and VASP's mean charges of an element differed by 0.01 e in the median, and by about 0.3 e at most, in perchlorates, where our DFT code's match a calculation with all the electrons."}, "notes": ["Sites are numbered by element in the order of the structure's list, and are given only where an element's atoms differ by 0.05 e or more.", "A Bader charge is not an oxidation state: in a salt it's usually smaller, and in an alloy it also counts how the atoms share the space.", "Our own script averages the atoms' charges, and gives any maximum of the density on a bond between two like atoms of a non-metal or metalloid to those atoms.", "Electrons between the atoms, as in an electride, count as an atom's unless the density has a maximum there."], "structure": {"cell": {"a": 3.939, "c": 16.879}, "sites": [["Zr", "2a", 0, 0, 0], ["Zn", "4e", 0, 0, 0.2567], ["Al", "2b", 0, 0, 0.5], ["Al", "8g", 0, 0.5, 0.1298]], "relaxed_in": "r²SCAN", "starting_structure": "a calculated one from the Alexandria database"}, "values": {"mean_charges_e": {"Zr": 0.82, "Zn": -0.49, "Al": 0.03}, "charges_of_unlike_sites_e": {"Al1": -0.28, "Al2": 0.11}, "mean_basin_volumes_Å3": {"Zr": 16.4, "Zn": 17.3, "Al": 16.0}}, "ground_state": {"method": "r²SCAN", "program": "our DFT code", "energy_above_hull_meV_per_atom": 95, "magnetic_order": "none"}, "run_times": {"this_property": ["Our DFT code, r²SCAN single point with Bader charges (8 atoms, 675 k-points): 30 s on 4 vCPUs (Intel Xeon)."]}}